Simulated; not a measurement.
{"formula": "FrHBr2", "space_group": "C2/c", "property": "refractive index and optical absorption", "method": {"name": "r²SCAN+rVV10 by independent particles, moved to HSE06's gap, without excitons, local fields, phonons or spin–orbit coupling", "program": "dft", "known_error": "In our tests on 54 crystals with direct gaps over 1.2 eV, it missed the refractive index measured below the gap by 3% on average, while Abbe numbers were about a quarter too high, and absorption near the edge was often only half the measured."}, "notes": ["The onsets rest on HSE06's gap, which is too narrow in such halides, and leave out excitons, which lower a real edge and so take back part of that error. In our tests on five, that gap lay from 1.5 eV under the measured edge of absorption to 0.3 above it.", "The remaining notes are on the crystal's structure and ground state.", "Nearly all the compounds of Fr from which the hull is built are copies of like elements' compounds, so a missing competing phase is likelier than usual.", "The gap of a halide in r²SCAN+rVV10 is typically 25 to 35% too narrow, by our tests."], "caution": "Some of these results are doubtful; see the notes after them.", "values": {"refractive_index_at_long_wavelengths": 1.65, "electronic_permittivity": 2.72, "refractive_index_at_589_nm": 1.68, "refractive_index_at_589_nm_by_polarisation": {"at 15° from c": 1.59, "at 45° from a": 1.7, "along b": 1.73}, "birefringence_at_long_wavelengths": 0.128, "birefringence_at_589_nm": 0.141, "abbe_number": 34, "onset_of_direct_absorption_at_1_per_μm_eV": 5.66, "onset_above_band_gap_eV": 0.16, "onset_of_direct_absorption_at_10_per_μm_eV": 6.39, "direct_absorption_at_589_nm_per_μm": 0, "efficiency_of_an_ideal_solar_cell_0.5_μm_thick_by_direct_absorption_percent": 0.0}, "structure": {"cell": {"a": 11.78, "b": 5.929, "c": 10.434, "beta": 120.33}, "sites": [["Fr", "4c", 0.25, 0.25, 0], ["H", "4a", 0, 0, 0], ["Br", "8f", 0.1033, 0.2192, 0.5922]], "relaxed_in": "r²SCAN+rVV10", "starting_structure": "a guess, made by putting other elements into another crystal's structure, with its cell estimated from like compounds, by learned potentials and a fit to DFT's volumes"}, "ground_state": {"method": "r²SCAN+rVV10", "program": "dft", "energy_above_hull_meV_per_atom": 16, "magnetic_order": "none"}, "notes_on_the_results": {"notes": ["Every transition is moved up by 0.62 eV, which makes the least direct gap 5.58 eV, as in HSE06. The band gap in HSE06 is 5.50 eV, and without phonons nothing is absorbed between the two.", "The transition across r²SCAN+rVV10's least direct gap, at Γ, is allowed: its Kane energy 2|p|²/m is 2.28 eV, as a mean over polarisations. Another strong transition lies only 0.11 eV higher, and isn't counted.", "Some polarisation reaches 1 per μm at 5.59 eV, and at 6.00 eV all of them do, a spread of 0.41 eV. The first polarisation lies along b and the last at 14° from c, 90° apart.", "Up to 13 eV, the mean ε₂, smoothed by 0.1 eV, has peaks of 5.8 at 7.2 eV and 2.8 at 10.1 eV.", "Spin–orbit coupling, which is left out, narrows the least direct gap by 0.17 eV, and may move the onsets by as much."]}, "run_times": {"this_property": ["HSE06 single point with band energies (8 atoms, 24 k-points, bands at 3 k-points): 18 s on 16 vCPUs (Intel Xeon).", "r²SCAN+rVV10 single point with independent-particle optics, 2 runs (8 atoms, 60 k-points): 49 s (1 k-point for the optics, 29 empty bands) and 3.8 min (53 empty bands, k·p interpolation between the k-points) on 4 vCPUs.", "Together these used 23 vCPU-minutes."]}}